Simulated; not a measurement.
{"subject": "A step of wet etching: the In–Sb bond of In(OH)₂(H₂O)–SbH₂, attacked in water by H₂O₂, as an oxidant, with 3 further water molecules", "context": "The cluster is a free molecule that stands for one site of InSb, with no lattice to hold it. A metal starts with at most four neighbours here, fewer than it has in many solids, and so may react far more easily than its film. Its levels include its uptake of water, which is taken to be fast, so they aren't like for like with a nonmetal's. It can take up only the case's own few waters, which it shares with any second metal, so it may still have too few. The etchant is met in peroxide baths. Clusters and etchants are crossed systematically, so this needn't be a workable etch, and one step's rate isn't a film's etch rate.", "cluster_smiles": "[OH][In:1]([OH])(<-[OH2])[SbH2:2]", "etchant_smiles": "[OH:3][OH:4]", "numbered_atoms": "1 is the centre, 2 leaves it, and 3 or an atom like it attacks, and parts from 4. Protons on N, O, S and halogens are free to move, so the names are of the starting forms.", "total_charge": 0, "method": {"search": "A learned potential (OrbMol-v2), with a correction for the solvent that we fitted to DFT, searched at random for the complexes, intermediates and saddles, with protons passing directly or by way of the other molecules. It kept only paths on which the named etchant breaks the named bond, though a water may bind the centre too, and which leave the cluster's other bonds whole. So an attack by another of the molecules, on another bond or on a capping group may be faster. Most of that search ran on a quicker network that we taught to copy the potential, which then refined the lowest. A second search tried more of the waters on each metal, and other ways of sharing them and their protons, at the minima and saddles of the likelier paths, and a third did so again at those that then seemed to decide the barrier. DFT converged those that seemed clearly lower, and ωB97M-V chose among them. B3LYP-D4 binds each of a metal's ligands about 10 kJ/mol more weakly than ωB97M-V. That, and its liking for H₃O⁺, were then allowed for in choosing those forms, the paths and the side wells. A further search sought only a 1,2-shift, in which the oxidant's O binds one end of the bond, and the other end moves on to it as the oxidant splits. All structures are closed shells, so no path by way of radicals, or of the solid's own electrons and holes, was searched.", "structures_and_vibrations": "B3LYP-D4 in PySCF, in a C-PCM continuum of water with SMD's radii (but at least 2 Å for metals), then converged the lowest candidates, followed each saddle downhill to both its ends by relaxations in short steps, and gave the vibrations, by differences of its forces. Its basis is def2-SVP on H to F, and def2-TZVP on heavier atoms without the main groups' f functions, with diffuse functions on N, chalcogens and halogens. Every structure, vibration and energy here is from DFT or beyond. ", "energies": "Final energies are single points by PySCF, in the def2-TZVPD basis with density fitting, in SMD's continuum of water at 25 °C, with SMD18's radii for Br and I and at least 2 Å for each metal. Elements past Kr have def2's scalar-relativistic core potentials, and there is no other relativity, no spin–orbit coupling and no counterpoise correction. The second continuum is C-PCM, with 1.2 times the van der Waals radii (1.32 Å for H, and at least 2.4 Å for metals) and no surface tensions. The values in a vacuum are on the same structures. There most ions with two or more negative charges don't bind their last electrons, which only the basis holds in. CCSD(T) is a composite estimate of its basis limit in a vacuum, with ωB97M-V's solvation energy added: Hartree–Fock in quadruple zeta, MP2's correlation extrapolated from triple and quadruple zeta (both by PySCF), and Psi4's DLPNO-CCSD(T) less its local MP2 in triple zeta, with its normal cut-offs, but for a tight one on pairs and looser ones on triples. The bases are jun-cc-pV(n+d)Z for H, B to F and Al to Cl, cc-pwCVnZ for the d block, and aug-cc-pwCVnZ less its highest diffuse shell for the heavier p block, with core potentials from Cu on. The d block's outer cores and the heavier p block's d shells are correlated, and other cores are frozen. On 14 small reactions of ours, the local approximation was 0.014 eV (0.6% of their mean size) from canonical CCSD(T) on average, and at most 0.04 eV (3%), and bound every complex a little too weakly.", "charges_and_bond_orders": "Charges, Wiberg's bond orders (both in intrinsic atomic orbitals) and frontier levels are ωB97M-V's in SMD. Atoms are numbered by their lines in that point's own structure, and angles are in degrees.", "free_energies": "A free energy adds to each method's energy the zero-point and thermal terms of a rigid rotor and harmonic oscillator, with Grimme's free-rotor entropy for soft modes, at 1 mol/L. Each state is the lowest arrangement that was found for it, with no symmetry number or entropy of conformers, so values are for one bond. Changes of conformer and of hydrogen bonds, the moves of protons away from an intermediate's centre or within the reactants' and products' complexes, and a metal's uptake of water are all taken to be fast.", "barriers_and_rates": "The barrier is the largest rise in free energy along the path, from the separate reactants, their complex, or any intermediate that is reached before that rise's top. B3LYP-D4, with estimated thermal terms, judges which minima off the path are so reached. But where such a minimum seemed deep enough to raise the barrier, and its way in lay within about 30 kJ/mol of that top, ωB97M-V at 25 °C settles it for all methods. Every method's barrier is along the path that is lowest by ωB97M-V, which needn't be its own lowest. Rates are Eyring's, with no tunnelling or recrossing. The continuum is that of pure water at 25 °C at every temperature, which is a rough stand-in for a hot or concentrated bath, and its own entropy is counted in the energy. Bringing molecules together costs a gas's entropy here, so a barrier from the separate reactants probably grows too fast with temperature, by roughly 15 kJ/mol in 100 K, and these rates give no reliable activation energy."}, "known_errors": "These calculations missed their check against measurements, in every method. On 31 measured rates of molecules in water, ωB97M-V's barriers are 13 kJ/mol (17%) off on average, which is over a hundredfold in rate. It orders 49 of 53 clearly different pairs of molecules' rates rightly, but its differences are about as far off as the measured ones are large. Against 19 etch rates of Si, Ge and their compounds, each taken as one site's barrier, it's 27 kJ/mol (30%) off, and orders only 16 of 21 clear pairs rightly, so it doesn't predict selectivities. Its 22 activation energies are 30 kJ/mol (51%) too low on average. No molecule tested an oxidation, fluoride's attack on Si, or any bond of Si or Ge but Si–O, and nothing tested HfO₂, ZrO₂, a low-k film or any III–V compound but AlN. For metals, ωB97M-V's barriers are 15 kJ/mol (29%) too low on average for eight exchanges on dissolved Al and Ga. Against nine etch rates of metals' oxides they are 44 (54%) too low, and order only 8 of 14 clear pairs rightly. In our oxidations by peroxides, ωB97M-V is on average 14 kJ/mol (about 12% of the barrier) above CCSD(T) at 100 highest saddles whose O–O is over 1.7 Å, by up to 49, but on average level with it at 292 shorter ones. So a barrier with a long O–O is probably too high, and its choice between two mechanisms with unlike O–O lengths is unreliable. The products' complex is the lowest oxidised form that was found, which may lie further steps beyond the last saddle. In our own tests, three new searches in place of the one, with an earlier and less thorough way of following them up, moved 102 barriers by 4 kJ/mol (6%) on average, 13 of them by over 10, and by at most 26. Converging and vibrating the structures again in a triple-zeta basis on every atom moved 21 smaller cases' barriers by 1.2 kJ/mol (1.4%) on average, and by at most 4. The forces leave out the grid's response. Adding it, on a finer grid, moved 34 structures' free energies by 0.3 kJ/mol on average (0.4% of a typical barrier), and by at most 3.", "separate_reactants": {"about": "The zero of every level is the cluster alone at 1 mol/L, and the etchant together with its waters at 1 mol/L, each in the continuum. Its metal has taken up no more water there, so the other levels include any that it then binds.", "cluster": {"centre": "In2", "centre's_charge": 1.25, "centre's_neighbours": [{"atoms": "In2–Sb5", "group": "SbH₂, which leaves", "length_ang": 2.779, "bond_order": 0.98, "charge": 0.1}, {"atoms": "In2–O1", "group": "OH₂", "length_ang": 2.359, "bond_order": 0.22, "charge": -0.73, "hydrogen_bonds_accepted": 0, "angle_from_the_leaving_atom": 110}, {"atoms": "In2–O3", "group": "OH", "length_ang": 2.087, "bond_order": 0.55, "charge": -1.02, "hydrogen_bonds_accepted": 0, "angle_from_the_leaving_atom": 129}, {"atoms": "In2–O4", "group": "OH", "length_ang": 2.087, "bond_order": 0.55, "charge": -1.03, "hydrogen_bonds_accepted": 0, "angle_from_the_leaving_atom": 123}], "highest_filled_eV": -8.595, "lowest_empty_eV": 0.283}, "etchant_with_its_waters": {"molecules": "H₂O₂ + 3 H₂O", "highest_filled_eV": -10.452}}, "mechanism": "oxidation in several steps", "lowest_path_found": [{"point": "the reactants' complex", "molecules": "InSbH₆O₃ + H₂O₂ + 3 H₂O", "free_energy_at_25_C_kJ_per_mol": {"ωB97M-V": -5.7, "PBE0-D3(BJ)": -15.5, "r²SCAN-D4": -20.1, "LC-ωPBE-D3(BJ)": -4.0, "ωB97M-V in C-PCM": -17.0}, "energy_without_thermal_terms_by_ωB97M-V_kJ_per_mol": -79.5, "centre": "In2", "centre's_charge": 1.23, "centre's_neighbours": [{"atoms": "In2–Sb5", "group": "SbH₂, which leaves", "length_ang": 2.776, "bond_order": 1.01, "charge": 0.14}, {"atoms": "In2–O1", "group": "OH", "length_ang": 2.107, "bond_order": 0.5, "charge": -0.95, "hydrogen_bonds_accepted": 1, "angle_from_the_leaving_atom": 128}, {"atoms": "In2–O3", "group": "OH", "length_ang": 2.124, "bond_order": 0.45, "charge": -0.89, "hydrogen_bonds_accepted": 2, "angle_from_the_leaving_atom": 127}, {"atoms": "In2–O4", "group": "OH₂", "length_ang": 2.274, "bond_order": 0.29, "charge": -0.76, "hydrogen_bonds_accepted": 0, "angle_from_the_leaving_atom": 112}], "imaginary_modes_counted_as_real_per_cm": ["0i"]}, {"point": "saddle 1", "what": "Between the two ends of its descents, In2–O6 forms, H14 moves from O6 to O8 and H20 moves from O8 to O3.", "unstable_mode_per_cm": "896i", "that_mode_mostly_changes": ["O8–H14", "O6–H14", "O8–H20"], "free_energy_at_25_C_kJ_per_mol": {"ωB97M-V": 24.8, "PBE0-D3(BJ)": 12.9, "r²SCAN-D4": -1.4, "LC-ωPBE-D3(BJ)": 21.6, "ωB97M-V in C-PCM": 12.8}, "energy_without_thermal_terms_by_ωB97M-V_kJ_per_mol": -28.6, "centre": "In2", "centre's_charge": 1.2, "centre's_neighbours": [{"atoms": "In2–Sb5", "group": "SbH₂, which leaves", "length_ang": 2.775, "bond_order": 1.0, "charge": 0.13}, {"atoms": "In2–O1", "group": "OH", "length_ang": 2.098, "bond_order": 0.5, "charge": -0.95, "hydrogen_bonds_accepted": 1, "angle_from_the_leaving_atom": 145}, {"atoms": "In2–O3", "group": "OH₂", "length_ang": 2.232, "bond_order": 0.32, "charge": -0.76, "hydrogen_bonds_accepted": 1, "angle_from_the_leaving_atom": 119}, {"atoms": "In2–O4", "group": "OH₂", "length_ang": 2.36, "bond_order": 0.24, "charge": -0.75, "hydrogen_bonds_accepted": 0, "angle_from_the_leaving_atom": 101}, {"atoms": "In2–O6", "group": "OH(O)", "length_ang": 2.434, "bond_order": 0.24, "charge": -0.5, "hydrogen_bonds_accepted": 0, "angle_from_the_leaving_atom": 98}], "other_changing_bonds": [{"atoms": "O3–H20", "length_ang": 1.11, "bond_order": 0.53}, {"atoms": "O6–H14", "length_ang": 1.184, "bond_order": 0.45}, {"atoms": "O8–H14", "length_ang": 1.241, "bond_order": 0.41}, {"atoms": "O8–H20", "length_ang": 1.344, "bond_order": 0.32}]}, {"point": "intermediate 1", "what": "an intermediate with the bond whole, and a new group other than water on the metal", "molecules": "InSbH₈O₅ + 3 H₂O", "free_energy_at_25_C_kJ_per_mol": {"ωB97M-V": -5.6, "PBE0-D3(BJ)": -9.6, "r²SCAN-D4": -21.8, "LC-ωPBE-D3(BJ)": -1.7, "ωB97M-V in C-PCM": -22.6}, "energy_without_thermal_terms_by_ωB97M-V_kJ_per_mol": -78.3, "centre": "In2", "centre's_charge": 1.19, "centre's_neighbours": [{"atoms": "In2–Sb5", "group": "SbH₂, which leaves", "length_ang": 2.778, "bond_order": 1.0, "charge": 0.12}, {"atoms": "In2–O1", "group": "OH₂", "length_ang": 2.464, "bond_order": 0.2, "charge": -0.75, "hydrogen_bonds_accepted": 0, "angle_from_the_leaving_atom": 101}, {"atoms": "In2–O3", "group": "OH", "length_ang": 2.125, "bond_order": 0.45, "charge": -0.9, "hydrogen_bonds_accepted": 2, "angle_from_the_leaving_atom": 132}, {"atoms": "In2–O4", "group": "OH₂", "length_ang": 2.382, "bond_order": 0.25, "charge": -0.77, "hydrogen_bonds_accepted": 0, "angle_from_the_leaving_atom": 99}, {"atoms": "In2–O7", "group": "O(O)", "length_ang": 2.175, "bond_order": 0.44, "charge": -0.57, "hydrogen_bonds_accepted": 1, "angle_from_the_leaving_atom": 127}], "imaginary_modes_counted_as_real_per_cm": ["30i"]}, {"point": "saddle 2", "what": "Between the two ends of its descents, Sb5–O6 forms, In2–Sb5 breaks, O6–O7 breaks and H11 moves from O1 to O7.", "unstable_mode_per_cm": "546i", "that_mode_mostly_changes": ["O6–O7", "Sb5–O6"], "free_energy_at_25_C_kJ_per_mol": {"ωB97M-V": 100.6, "PBE0-D3(BJ)": 87.2, "r²SCAN-D4": 37.6, "LC-ωPBE-D3(BJ)": 127.0, "ωB97M-V in C-PCM": 81.8}, "energy_without_thermal_terms_by_ωB97M-V_kJ_per_mol": 35.2, "centre": "In2", "centre's_charge": 1.33, "centre's_neighbours": [{"atoms": "In2–Sb5", "group": "SbH₂(O), which leaves", "length_ang": 2.959, "bond_order": 0.61, "charge": 0.1}, {"atoms": "In2–O1", "group": "OH₂", "length_ang": 2.333, "bond_order": 0.24, "charge": -0.75, "hydrogen_bonds_accepted": 0, "angle_from_the_leaving_atom": 139}, {"atoms": "In2–O3", "group": "OH", "length_ang": 2.072, "bond_order": 0.57, "charge": -0.99, "hydrogen_bonds_accepted": 0, "angle_from_the_leaving_atom": 125}, {"atoms": "In2–O4", "group": "OH₂", "length_ang": 2.352, "bond_order": 0.24, "charge": -0.75, "hydrogen_bonds_accepted": 0, "angle_from_the_leaving_atom": 102}, {"atoms": "In2–O6", "group": "O(O)(Sb)", "length_ang": 2.139, "bond_order": 0.43, "charge": -0.6, "hydrogen_bonds_accepted": 1, "angle_from_the_leaving_atom": 61}, {"atoms": "In2–O8", "group": "OH₂", "length_ang": 2.365, "bond_order": 0.24, "charge": -0.75, "hydrogen_bonds_accepted": 0, "angle_from_the_leaving_atom": 94}], "other_changing_bonds": [{"atoms": "Sb5–O6", "length_ang": 2.679, "bond_order": 0.29}, {"atoms": "O6–O7", "length_ang": 1.781, "bond_order": 0.65}]}, {"point": "the products' complex", "molecules": "InSbH₁₀O₆ + 2 H₂O", "free_energy_at_25_C_kJ_per_mol": {"ωB97M-V": -297.2, "PBE0-D3(BJ)": -271.3, "r²SCAN-D4": -300.5, "LC-ωPBE-D3(BJ)": -297.7, "ωB97M-V in C-PCM": -301.2}, "energy_without_thermal_terms_by_ωB97M-V_kJ_per_mol": -357.8, "centre": "In2", "centre's_charge": 1.53, "centre's_neighbours": [{"atoms": "In2–Sb5", "group": "SbH₂(O), which leaves", "length_ang": 3.758, "bond_order": 0.05, "charge": 0.84}, {"atoms": "In2–O1", "group": "OH", "length_ang": 2.092, "bond_order": 0.53, "charge": -1.02, "hydrogen_bonds_accepted": 0}, {"atoms": "In2–O3", "group": "OH", "length_ang": 2.116, "bond_order": 0.46, "charge": -0.94, "hydrogen_bonds_accepted": 1}, {"atoms": "In2–O4", "group": "OH", "length_ang": 2.132, "bond_order": 0.46, "charge": -0.96, "hydrogen_bonds_accepted": 1}, {"atoms": "In2–O6", "group": "OH₂", "length_ang": 2.381, "bond_order": 0.21, "charge": -0.72, "hydrogen_bonds_accepted": 0}, {"atoms": "In2–O7", "group": "OH(Sb)", "length_ang": 2.26, "bond_order": 0.29, "charge": -0.86, "hydrogen_bonds_accepted": 0}, {"atoms": "In2–O10", "group": "OH₂", "length_ang": 2.341, "bond_order": 0.24, "charge": -0.74, "hydrogen_bonds_accepted": 0}]}], "barrier": {"at_25_C_kJ_per_mol": {"ωB97M-V": 106.3, "PBE0-D3(BJ)": 102.7, "r²SCAN-D4": 59.4, "LC-ωPBE-D3(BJ)": 131.0, "ωB97M-V in C-PCM": 104.5}, "range_over_the_methods_kJ_per_mol": 71.6, "that_range_as_percent_of_ωB97M-V's_barrier": 67, "by_ωB97M-V_it_runs": "from the reactants' complex to saddle 2", "its_parts_by_ωB97M-V_kJ_per_mol": {"energy_in_a_vacuum": 115.5, "the_continuum": -0.8, "zero_point_energy": -10.1, "thermal_enthalpy": 2.7, "minus_T_times_entropy": -1.0}, "the_same_rise_by_the_structures'_B3LYP-D4_kJ_per_mol": 97.2}, "rates": [{"celsius": 25, "barrier_by_ωB97M-V_kJ_per_mol": 106.3, "log10_of_the_rate_per_second_with_1_mol_per_L_of_etchant": {"ωB97M-V": -5.8, "PBE0-D3(BJ)": -5.2, "r²SCAN-D4": 2.4, "LC-ωPBE-D3(BJ)": -10.2, "ωB97M-V in C-PCM": -5.5}}, {"celsius": 80, "barrier_by_ωB97M-V_kJ_per_mol": 112.4, "log10_of_the_rate_per_second_with_1_mol_per_L_of_etchant": {"ωB97M-V": -3.8, "PBE0-D3(BJ)": -2.3, "r²SCAN-D4": 4.1, "LC-ωPBE-D3(BJ)": -7.7, "ωB97M-V in C-PCM": -2.6}}], "rival_saddles": [{"between_the_same_states_as": "saddle 2", "point": "saddle 3", "what": "Between the two ends of its descents, Sb5–O7 forms, In2–Sb5 breaks, O6–O7 breaks and H13 moves from O4 to O6.", "unstable_mode_per_cm": "541i", "that_mode_mostly_changes": ["O6–O7", "Sb5–O7"], "free_energy_at_25_C_kJ_per_mol": {"ωB97M-V": 112.1, "PBE0-D3(BJ)": 87.6, "r²SCAN-D4": 41.9, "LC-ωPBE-D3(BJ)": 139.9, "ωB97M-V in C-PCM": 99.4}, "energy_without_thermal_terms_by_ωB97M-V_kJ_per_mol": 44.1, "centre": "In2", "centre's_charge": 1.35, "centre's_neighbours": [{"atoms": "In2–Sb5", "group": "SbH₂(O), which leaves", "length_ang": 2.974, "bond_order": 0.61, "charge": 0.21}, {"atoms": "In2–O1", "group": "OH", "length_ang": 2.068, "bond_order": 0.56, "charge": -0.92, "hydrogen_bonds_accepted": 1, "angle_from_the_leaving_atom": 125}, {"atoms": "In2–O3", "group": "OH₂", "length_ang": 2.259, "bond_order": 0.3, "charge": -0.76, "hydrogen_bonds_accepted": 0, "angle_from_the_leaving_atom": 106}, {"atoms": "In2–O4", "group": "OH₂", "length_ang": 2.288, "bond_order": 0.28, "charge": -0.77, "hydrogen_bonds_accepted": 0, "angle_from_the_leaving_atom": 138}, {"atoms": "In2–O7", "group": "O(O)(Sb)", "length_ang": 2.114, "bond_order": 0.48, "charge": -0.63, "hydrogen_bonds_accepted": 1, "angle_from_the_leaving_atom": 59}], "other_changing_bonds": [{"atoms": "Sb5–O7", "length_ang": 2.628, "bond_order": 0.33}, {"atoms": "O6–O7", "length_ang": 1.828, "bond_order": 0.6}]}], "net_reaction": {"about": "That bond's reaction with the neutral reagent, between separate molecules in the continuum with no explicit water, each at 1 mol/L but for water, which is pure. The form of [OH][In]([OH])(<-[OH2])[O][SbH2] that is used has OH(In) and OH(In)(Sb) in place of the named form's O(In)(Sb) and OH₂(In), since none was found that is clearly lower by ωB97M-V. The path's own products may differ from these, as by taking up water. Against eight measured equilibria, ωB97M-V's net reactions are 28 kJ/mol (109%) too favourable for the four in which HF replaces a borate's OH, and 6 (47%) off on average for the rest.", "smiles": "OO + [OH][In]([OH])(<-[OH2])[SbH2] >> O + [OH][In]([OH])(<-[OH2])[O][SbH2]", "free_energy_at_25_C_kJ_per_mol": {"ωB97M-V": -285.9, "PBE0-D3(BJ)": -266.4, "r²SCAN-D4": -276.7, "LC-ωPBE-D3(BJ)": -292.6, "CCSD(T)": -299.5, "ωB97M-V in C-PCM": -270.0}, "energy_without_thermal_terms_by_ωB97M-V_kJ_per_mol": -294.6}, "other_saddles_or_held_points": {"about": "These are the structures' own B3LYP-D4 energies, with no thermal terms, above the reactants' complex. None is on the paths above.", "list": [{"between": ["the products' complex", "an intermediate with the bond whole, and no new group other than water on the metal, after the oxidant has split"], "is_a_saddle": true, "energy_kJ_per_mol": -208.7, "changing_bonds_ang": ["In–Sb 3.36"]}, {"between": ["an intermediate with the bond whole, and no new group other than water on the metal, after the oxidant has split", "an intermediate with the bond whole, and no new group other than water on the metal, after the oxidant has split"], "is_a_saddle": true, "energy_kJ_per_mol": -177.7, "changing_bonds_ang": ["O–H 1.18", "O–H 1.07", "O–H 1.25", "O–H 1.44"]}, {"between": ["the reactants' complex", "an intermediate with the bond whole, and no new group other than water on the metal, after the oxidant has split"], "is_a_saddle": true, "energy_kJ_per_mol": 109.1, "changing_bonds_ang": ["Sb–O 2.46", "O–O 1.77"]}, {"between": ["the reactants' complex", "an intermediate with the bond whole, and no new group other than water on the metal, after the oxidant has split"], "is_a_saddle": true, "energy_kJ_per_mol": 119.7, "changing_bonds_ang": ["Sb–O 2.51", "O–O 1.76"]}]}, "starts_in_the_search": 13929, "series": ["In(OH)₂(H₂O) bound to an element of group V, in which what changes is the group that leaves", "M(OH)₂(H₂O)–SbH₂, in which what changes is the element M", "In(OH)₂(H₂O)–SbH₂ with each etchant"], "structures_ang": {"the separate cluster": ["O -1.112 -1.360 -0.042", "In -0.034 0.737 -0.012", "O -0.650 1.147 -1.964", "O -1.577 1.599 1.098", "Sb 2.546 0.442 0.978", "H -0.655 -2.000 -0.615", "H 0.086 0.996 -2.576", "H -1.125 -1.775 0.838", "H -2.349 1.727 0.526", "H 1.992 -0.805 2.027", "H 2.879 -0.708 -0.257"], "the reactants' complex": ["O -0.725 2.649 0.230", "In -0.471 1.291 -1.359", "O 1.321 0.370 -0.688", "O -1.607 -0.368 -0.295", "Sb -1.307 1.586 -3.989", "O -0.017 -2.554 -0.428", "O 1.139 -2.187 -1.211", "O 0.986 -2.633 2.025", "O -1.388 0.927 2.097", "O 1.278 0.045 1.997", "H -1.355 3.342 -0.019", "H 2.105 0.768 -1.098", "H -1.061 -1.201 -0.319", "H 0.364 -2.675 0.494", "H -0.109 2.796 -4.234", "H -0.206 0.357 -4.473", "H -1.662 -0.099 0.655", "H 1.231 -1.192 -1.034", "H 1.158 -1.651 2.083", "H 1.858 -3.052 2.086", "H -1.220 1.714 1.493", "H -2.039 1.207 2.757", "H 0.373 0.353 2.213", "H 1.352 0.205 1.017"], "saddle 1": ["O -0.313 0.775 -1.629", "In 1.124 -0.097 -0.374", "O -0.175 -0.178 1.439", "O 0.183 -2.184 -0.945", "Sb 3.800 -0.794 -0.139", "O 1.331 2.236 0.289", "O 0.410 3.029 -0.512", "O 0.232 2.013 2.429", "O -2.492 -2.162 -1.064", "O -2.834 -0.135 0.725", "H -0.062 0.668 -2.558", "H 0.023 -0.933 2.017", "H -0.817 -2.201 -0.988", "H 0.832 2.220 1.362", "H 4.210 0.313 -1.388", "H 3.597 -2.063 -1.283", "H 0.439 -2.900 -0.341", "H -0.001 2.306 -1.077", "H 0.890 2.002 3.140", "H -0.010 0.758 2.013", "H -2.711 -1.400 -0.468", "H -2.779 -1.884 -1.948", "H -2.990 0.718 0.292", "H -1.887 -0.107 1.006"], "intermediate 1": ["O -0.642 2.773 -0.470", "In -0.933 0.328 -0.569", "O -0.355 0.381 1.476", "O -0.374 -1.985 -0.480", "Sb -3.429 0.127 -1.772", "O 1.726 1.710 -1.127", "O 0.979 0.545 -1.582", "O -0.566 -2.143 2.256", "O 2.266 0.810 1.348", "O 2.261 -1.723 -1.181", "H 0.308 2.731 -0.743", "H -0.801 1.102 1.947", "H 0.586 -2.075 -0.706", "H -0.447 -2.232 0.476", "H -3.909 1.625 -1.074", "H -4.008 -0.735 -0.400", "H 2.049 1.417 -0.228", "H -1.107 3.196 -1.210", "H -0.547 -1.153 2.109", "H -1.463 -2.340 2.566", "H 1.289 0.618 1.476", "H 2.692 -0.059 1.313", "H 1.899 -0.813 -1.394", "H 2.523 -2.105 -2.031"], "saddle 2": ["O -1.646 -1.080 -0.759", "In -0.400 -0.246 1.029", "O -1.784 -0.746 2.487", "O -1.626 1.709 0.573", "Sb 2.301 0.830 1.575", "O 0.897 0.190 -0.615", "O 0.208 0.084 -2.254", "O 0.288 -2.504 1.169", "O 2.089 -2.226 -0.818", "O -0.826 2.518 -1.863", "H -1.066 -0.755 -1.505", "H -2.320 0.035 2.689", "H -1.438 2.400 1.230", "H -1.330 2.084 -0.306", "H 1.744 0.565 3.197", "H 1.606 2.405 1.593", "H -2.508 -0.652 -0.880", "H 0.964 -0.299 -2.727", "H -0.416 -3.132 0.936", "H 0.983 -2.597 0.463", "H 1.761 -1.283 -0.787", "H 3.006 -2.187 -0.506", "H -0.140 3.200 -1.804", "H -0.346 1.685 -2.117"], "the products' complex": ["O -2.337 1.117 0.145", "In -0.342 0.490 0.085", "O 1.512 -0.307 0.721", "O 0.317 1.281 -1.782", "Sb 0.160 -3.215 -0.295", "O -0.981 -0.494 2.157", "O -0.865 -1.502 -0.846", "O 2.412 1.420 2.466", "O -0.487 -0.635 -3.400", "O 0.196 2.405 1.319", "H -2.505 1.692 -0.616", "H 2.099 -0.390 -0.045", "H 2.163 0.674 1.831", "H -0.078 2.152 -1.935", "H -0.640 -4.141 -1.511", "H 1.473 -2.913 -1.367", "H -1.943 -0.606 2.219", "H 0.984 2.192 1.890", "H -0.826 -1.355 -1.827", "H 2.314 1.048 3.355", "H -0.191 0.183 -2.888", "H -1.304 -0.375 -3.850", "H -0.516 2.668 1.924", "H -0.615 -1.389 2.250"], "saddle 3": ["O 1.102 1.313 -1.925", "In 1.073 0.389 -0.075", "O -0.360 -1.318 -0.443", "O -0.726 1.689 0.486", "Sb 3.444 -0.799 1.271", "O -0.219 0.973 2.995", "O 1.188 0.312 2.035", "O -0.228 -2.054 2.163", "O -1.233 1.205 -3.215", "O -2.491 0.231 -1.048", "H 1.868 1.009 -2.436", "H -0.441 -1.747 0.452", "H -0.726 1.503 1.474", "H -1.535 1.280 0.101", "H 2.698 -2.336 1.055", "H 3.924 -0.811 -0.399", "H 0.278 1.694 3.412", "H -1.248 -0.923 -0.649", "H 0.380 -2.799 2.284", "H 0.338 -1.245 2.259", "H -1.157 0.568 -3.941", "H -0.327 1.226 -2.788", "H -2.163 0.577 -1.922", "H -3.440 0.065 -1.145"]}, "run_times": ["search by a learned potential (OrbMol-v2) plus a model of solvation, 3 runs (24 atoms): 429 to 657 s each on 32 vCPUs (AMD EPYC, Intel Xeon).", "convergence of saddles, with the descents to their ends, by B3LYP-D4 in C-PCM water, in PySCF, 11 runs (24 atoms): 350 to 1,836 s each on 8 vCPUs (AMD EPYC, Intel Xeon).", "relaxation of the lowest candidates by B3LYP-D4 in C-PCM water, in PySCF, 5 runs (24 atoms): 260 to 443 s each on 8 vCPUs (AMD EPYC, Intel Xeon).", "vibrations by B3LYP-D4 in C-PCM water, in PySCF, 12 runs (12 to 24 atoms): 109 to 1,201 s each on 16 vCPUs (AMD EPYC, Intel Xeon).", "def2-TZVPD single points in PySCF, in four functionals in SMD water, and in ωB97M-V also in C-PCM and a vacuum, 21 runs (3 to 24 atoms): 18 to 1,492 s each on 4 vCPUs (AMD EPYC, Intel Xeon).", "search by a learned potential (OrbMol-v2) plus a model of solvation, 8 runs (11 to 24 atoms): 44 to 1,676 s each on 16 vCPUs (AMD EPYC, Intel Xeon).", "relaxation of the lowest candidates by B3LYP-D4 in C-PCM water, in PySCF, 6 runs (3 to 13 atoms): 17 to 301 s each on 4 vCPUs (AMD EPYC, Intel Xeon).", "vibrations by B3LYP-D4 in C-PCM water, in PySCF, 4 runs (3 to 13 atoms): 7 to 253 s each on 4 vCPUs (AMD EPYC, Intel Xeon).", "search by a learned potential (OrbMol-v2) plus a model of solvation, 2 runs (3 to 4 atoms): 10 to 60 s each on 4 vCPUs (AMD EPYC)."]}